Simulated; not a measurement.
{"formula": "C9H6N6", "space_group": "P-1", "property": "relaxed structure and formation energy", "method": {"name": "r²SCAN+rVV10", "program": "dft", "known_error": "On molecular and organic crystals with hydrogen in our tests, none with a Hubbard U, it put 14 formation energies 0.1 eV per atom below their measured enthalpies, and made volumes 5% too small, on average. Its competing phases and elements may have used any of our builds. Put on one zero, their energies agreed within 0.13 meV per atom in nine of ten, but about one magnetic run in fifty ended in another state."}, "notes": ["The hull is built from a list of measured and predicted phases of these elements, in the same method. Most of those were relaxed by a learned potential and then loosely by DFT, which in a few left the potential's cell as it was.", "The formation energy leaves out zero-point energy, which matters with so much hydrogen.", "The cohesive energy is relative to free atoms, and not to free molecules.", "An organic compound can lie far above the hull and still keep, since its bonds change only over high barriers.", "The groups are judged by their atoms' distances, and leave out bonds to metals.", "A label such as C1 counts that element's sites, in the structure's order.", "The formation energy is relative to graphite, H₂ molecules and N₂ molecules.", "Our list of phases has no other structure of this formula, so none was compared.", "In a crystal of molecules, the gap in r²SCAN+rVV10 was typically 35 to 45% narrower than by G₀W₀ in our tests."], "values": {"formation_energy_eV_per_atom": 0.084, "energy_above_hull_meV_per_atom": 249, "cohesive_energy_eV_per_atom": 5.26, "band_gap_eV": 3.55, "gap_is_direct": false, "least_direct_gap_eV": 3.57, "density_g_per_cm3": 1.63, "volume_Å3_per_atom": 9.64, "magnetic_order": "none", "covalent_groups_of_non_metals_per_formula_unit": {"C9H6N6": 1}, "dimensions_of_bonding": 0, "is_polar": false, "nearest_neighbours_Å": {"C–H": 1.08, "C–N": 1.3}, "neighbours": {"C1, C2, C4, C5, C6 and C7": "1 H at 1.08 Å, 1 C at 1.37 Å and 1 N at 1.38 to 1.39 Å (C–C–N 105 to 111°)", "C3, C8 and C9": "3 N at 1.30 to 1.38 Å", "H1, H2, H3, H4, H5 and H6": "1 C at 1.08 Å", "N1, N4 and N5": "2 C at 1.30 to 1.39 Å (104° apart)", "N2, N3 and N6": "3 C at 1.37 to 1.39 Å"}, "lowest_mixture_of_other_formulas": [{"formula": "C3H6N6", "space_group": "P2_1/c", "share_of_atoms": 0.714, "formation_energy_eV_per_atom": -0.23}, {"formula": "C", "share_of_atoms": 0.286}], "energy_above_that_mixture_meV_per_atom": 249}, "measured": ["Measured at 173 K: a = 7.214 Å, b = 8.367 Å, c = 8.836 Å, α = 99.83°, β = 113.82° and γ = 110.72° (Schubert et al., Crystal Growth & Design, 2011; COD 4500369). The relaxed volume is 4.7% smaller. In the measured cell, the relaxed fractional coordinates put every atom but H within 0.06 Å of its measured place, and every H within 0.23 Å. A measured place of H is often rough, above all where it was found with X-rays, which hardly see H and put it too near the atom that it is bonded to.", "Measured: volume 10.11 Å³/atom (173 K, diffraction)."], "structure": {"cell": {"a": 6.991, "b": 8.226, "c": 8.738, "alpha": 100.91, "beta": 112.72, "gamma": 109.93}, "sites": [["C", "2i", 0.0371, 0.321, 0.4606], ["C", "2i", 0.1273, 0.8218, 0.699], ["C", "2i", 0.145, 0.8932, 0.4725], ["C", "2i", 0.1781, 0.9773, 0.2183], ["C", "2i", 0.3242, 0.5949, 0.0382], ["C", "2i", 0.3276, 0.1391, 0.2223], ["C", "2i", 0.3311, 0.579, 0.1929], ["C", "2i", 0.4129, 0.1854, 0.4928], ["C", "2i", 0.4174, 0.1417, 0.7591], ["H", "2i", 0.0431, 0.846, 0.1134], ["H", "2i", 0.1667, 0.4553, 0.4851], ["H", "2i", 0.1798, 0.8382, 0.8364], ["H", "2i", 0.2176, 0.49, 0.9046], ["H", "2i", 0.2423, 0.4671, 0.2253], ["H", "2i", 0.3467, 0.1693, 0.1123], ["N", "2i", 0.0249, 0.2756, 0.6025], ["N", "2i", 0.235, 0.0069, 0.3952], ["N", "2i", 0.2446, 0.9625, 0.6552], ["N", "2i", 0.474, 0.2689, 0.3944], ["N", "2i", 0.4825, 0.7706, 0.0693], ["N", "2i", 0.5002, 0.249, 0.6746]], "relaxed_in": "r²SCAN+rVV10", "before_relaxation": {"source": "a measured one from the Crystallography Open Database", "space_group": "P-1", "cell": {"a": 7.214, "b": 8.367, "c": 8.836, "alpha": 99.83, "beta": 113.82, "gamma": 110.72}, "sites": [["C", "2i", 0.0377, 0.318, 0.4633], ["C", "2i", 0.1195, 0.8207, 0.6933], ["C", "2i", 0.1437, 0.8927, 0.4717], ["C", "2i", 0.1857, 0.9795, 0.2216], ["C", "2i", 0.3311, 0.6007, 0.0398], ["C", "2i", 0.3334, 0.138, 0.2277], ["C", "2i", 0.3355, 0.5845, 0.1908], ["C", "2i", 0.4131, 0.1832, 0.4947], ["C", "2i", 0.4145, 0.1398, 0.7589], ["H", "2i", 0.079, 0.87, 0.132], ["H", "2i", 0.154, 0.438, 0.484], ["H", "2i", 0.157, 0.836, 0.812], ["H", "2i", 0.241, 0.504, 0.926], ["H", "2i", 0.253, 0.482, 0.212], ["H", "2i", 0.349, 0.166, 0.128], ["N", "2i", 0.0237, 0.2736, 0.6055], ["N", "2i", 0.2383, 0.008, 0.3968], ["N", "2i", 0.2403, 0.9618, 0.6521], ["N", "2i", 0.4777, 0.2674, 0.3993], ["N", "2i", 0.4889, 0.7754, 0.0713], ["N", "2i", 0.4979, 0.2462, 0.6762]]}}, "notes_on_the_results": {"notes": ["DFT reaches this structure both by itself and after a learned potential has taken the relaxation's first steps. No distortion of lower symmetry was looked for, except any that an order of spins or orbitals brings, so the crystal may be unstable against one.", "The strongest bonds, judged by their lengths, form separate C₉H₆N₆ groups, and the shortest contact between those is H–N at 2.36 Å. Between atoms other than H it is C–C at 3.13 Å.", "No moments survive from a start with parallel spins.", "The band gap is indirect, from Γ to a point near k = (0.1, −0.41, 0.18). The least direct gap lies at Γ. Here k is in the reciprocal axes of the conventional cell."]}, "run_times": {"relaxation_and_ground_state": ["The learned potential PET-MAD, first guess at the structure, which DFT may not use (42 atoms): 30 s on 4 vCPUs (AMD EPYC).", "r²SCAN+rVV10 single point, 2 runs (42 atoms, spin-polarised): 10 s (24 k-points) and 12 s (3×3×3 k-mesh) on 16 vCPUs (AMD EPYC).", "r²SCAN+rVV10 relaxation, 5 runs (42 atoms): from 10 s (36 k-points, 2 steps) to 28 s (3×3×3 k-mesh, 13 steps) on 16 vCPUs (AMD EPYC), summing to 88 s.", "r²SCAN+rVV10 single point with band energies, 3 runs (42 atoms, 36 k-points): from 8 s (bands at 31 k-points) to 16 s (bands at 125 k-points) on 16 vCPUs (AMD EPYC), summing to 33 s.", "Together these used 40 vCPU-minutes."]}}